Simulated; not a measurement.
{"material": "amorphous Hf₀.₆Si₀.₄O₂ on GaAs", "family": "amorphous insulators on silicon, germanium and other cubic channels", "design": {"channel": "GaAs", "host": "Hf", "guest": "Si", "share": 0.4, "nitrogen": 0}, "what": "one cell of amorphous Hf₀.₆Si₀.₄O₂", "formula": "Hf21O70Si14", "method": "Quenched from the melt with the learned potential PET-MAD, which also gave the vibrations, and relaxed with its cell in r²SCAN (our DFT code). The gap with vibrations is from one snapshot, so its difference from the gap at rest is noisy. A gap is at Γ. It passes over one filled level for every 20 anions, and up to as many empty ones that are spread over fewer than ten atoms. The optical permittivity is from r²SCAN in VASP.", "check_against_measurements": {"summary": "This method failed its check, against internal photoemission from one group on 12 channels and photoemission from seven groups on silicon. Between channels, a change in the insulator's conduction edge over the channel's valence edge was 0.68 eV off (root mean square), where 0.5 was allowed and predicting no change gives 0.70. A change of insulator was 0.69 eV off for electrons, against 0.64, and 0.87 for holes, against 0.92. Without silica, both were about twice as far off as predicting no change. Against internal photoemission, the conduction edges of insulators other than silica lay 0.5 eV too low on silicon, on average, and 0.5 eV too high on germanium. Barriers for holes were 0.7 eV too high on average, and Al₂O₃'s and HfO₂'s on silicon 0.9 to 2.3 eV too high. Nine of the alloy channels weren't compared, SiGe among them. The channel's gap, which the barrier for electrons subtracts, is unchecked, as are the density, the permittivity and the bonds.", "properties": {}}, "caveats": ["By our own rule, a cell is partly crystallised if its cations' strongest Bragg peak is over half a perfect crystal's. Glassy ones have 0.15 to 0.4 of it, and some lie between.", "The hybrid's gaps of these glasses can miss those of real films by about 2 eV either way. Silica's is 9.9 eV against a measured 8.9 (Afanas'ev and Stesmans, 2000)."], "quench_ps": 14.1, "partly_crystallised": false, "density_g_cm3": 5.302, "optical_permittivity_zz": 2.909, "gap_ev": {"r2scan": 4.88, "hse06": 5.983, "dielectric_dependent_pbe0": 7.649, "dielectric_dependent_pbe0_with_vibrations": 7.41}, "cations": {"Hf": {"anions_around": 5.667, "median_bond_angstrom": 2.054}, "Si": {"anions_around": 4.0, "median_bond_angstrom": 1.629}}, "largest_force_left_ev_angstrom": 0.055, "structure_from_learned_potential": {"lattice_angstrom": [[11.782, 0.0, 0.0], [0.0, 11.782, 0.0], [0.0, 0.0, 11.782]], "sites_fractional": [["Hf", 0.0892, 0.1335, 0.9145], ["O", 0.7428, 0.5607, 0.6824], ["O", 0.3734, 0.1646, 0.093], ["Hf", 0.0657, 0.2871, 0.6131], ["O", 0.4061, 0.0445, 0.618], ["O", 0.551, 0.8698, 0.0095], ["O", 0.3818, 0.7018, 0.4472], ["O", 0.2784, 0.1491, 0.8862], ["O", 0.809, 0.0275, 0.7253], ["O", 0.7336, 0.9185, 0.5687], ["O", 0.473, 0.2536, 0.9041], ["O", 0.3583, 0.2613, 0.6876], ["O", 0.3106, 0.8791, 0.8755], ["O", 0.1673, 0.2934, 0.4679], ["Si", 0.0267, 0.4011, 0.8213], ["Hf", 0.0958, 0.1305, 0.3852], ["Si", 0.3578, 0.2284, 0.9709], ["O", 0.2967, 0.4748, 0.4187], ["Hf", 0.8414, 0.2647, 0.4587], ["Si", 0.7367, 0.1697, 0.0383], ["O", 0.1975, 0.9471, 0.7014], ["Hf", 0.1384, 0.3394, 0.0961], ["Hf", 0.3818, 0.8552, 0.0207], ["O", 0.743, 0.1265, 0.4127], ["O", 0.7851, 0.3288, 0.2587], ["O", 0.5554, 0.2303, 0.5571], ["O", 0.7884, 0.2148, 0.6098], ["Si", 0.5124, 0.3048, 0.4535], ["O", 0.6444, 0.2017, 0.1454], ["O", 0.0816, 0.5589, 0.3563], ["O", 0.7543, 0.8235, 0.0343], ["O", 0.6552, 0.9514, 0.2001], ["Hf", 0.2802, 0.1139, 0.7056], ["Hf", 0.6637, 0.6948, 0.9717], ["O", 0.314, 0.9095, 0.4102], ["Si", 0.6083, 0.564, 0.7245], ["O", 0.3166, 0.9556, 0.1371], ["O", 0.4464, 0.0741, 0.279], ["O", 0.2222, 0.3567, 0.2595], ["Si", 0.2673, 0.3421, 0.3888], ["Hf", 0.8696, 0.6364, 0.7675], ["O", 0.9579, 0.2147, 0.3109], ["Hf", 0.155, 0.5997, 0.7483], ["Hf", 0.6168, 0.0711, 0.3081], ["Si", 0.5416, 0.5496, 0.2066], ["Si", 0.9009, 0.2718, 0.199], ["O", 0.9285, 0.1319, 0.8906], ["Hf", 0.3761, 0.0548, 0.4545], ["O", 0.1299, 0.7587, 0.8006], ["O", 0.9624, 0.9033, 0.6112], ["Si", 0.6509, 0.3151, 0.2261], ["Si", 0.6692, 0.9241, 0.0658], ["Hf", 0.3987, 0.5664, 0.5338], ["Hf", 0.5162, 0.274, 0.7411], ["O", 0.9581, 0.3952, 0.5156], ["O", 0.5789, 0.2653, 0.3346], ["O", 0.208, 0.0835, 0.5275], ["O", 0.5957, 0.5848, 0.328], ["O", 0.242, 0.7253, 0.285], ["O", 0.3801, 0.2626, 0.4201], ["O", 0.5538, 0.0231, 0.4554], ["O", 0.5788, 0.6472, 0.8285], ["O", 0.2838, 0.5861, 0.6445], ["O", 0.9984, 0.5341, 0.844], ["O", 0.9329, 0.3237, 0.7523], ["O", 0.0027, 0.6199, 0.6403], ["O", 0.4034, 0.5358, 0.1987], ["O", 0.5925, 0.4226, 0.1738], ["Si", 0.1818, 0.883, 0.8244], ["O", 0.8272, 0.795, 0.7442], ["O", 0.3027, 0.3519, 0.0105], ["O", 0.7296, 0.3951, 0.4654], ["O", 0.0773, 0.3334, 0.9284], ["O", 0.1685, 0.7712, 0.4967], ["O", 0.7947, 0.6161, 0.9153], ["O", 0.9809, 0.3681, 0.1499], ["O", 0.5883, 0.6244, 0.1018], ["O", 0.3599, 0.6964, 0.0368], ["O", 0.5566, 0.6099, 0.6008], ["O", 0.6315, 0.1492, 0.742], ["O", 0.1842, 0.5232, 0.1109], ["O", 0.2507, 0.5517, 0.8757], ["O", 0.2417, 0.1163, 0.2894], ["Hf", 0.9759, 0.5598, 0.4842], ["Hf", 0.1109, 0.9213, 0.5472], ["O", 0.9854, 0.1713, 0.5198], ["O", 0.1168, 0.1761, 0.7331], ["O", 0.1216, 0.4184, 0.7171], ["O", 0.1094, 0.9666, 0.9044], ["Hf", 0.2257, 0.5599, 0.2738], ["O", 0.8548, 0.1776, 0.111], ["Hf", 0.6765, 0.5479, 0.4726], ["Hf", 0.8115, 0.1879, 0.7879], ["Si", 0.3358, 0.0786, 0.1936], ["Hf", 0.3229, 0.5352, 0.0183], ["O", 0.5623, 0.4361, 0.7414], ["O", 0.5086, 0.4372, 0.479], ["O", 0.8262, 0.6165, 0.4479], ["O", 0.7335, 0.251, 0.9308], ["Hf", 0.6747, 0.0802, 0.5833], ["O", 0.0578, 0.9753, 0.396], ["O", 0.1261, 0.1765, 0.0766], ["Si", 0.8345, 0.9067, 0.6624], ["Si", 0.2745, 0.7788, 0.407], ["O", 0.702, 0.0424, 0.0038]]}, "structure_after_r2scan": {"lattice_angstrom": [[11.876, 0.072, -0.035], [0.072, 11.911, -0.296], [-0.035, -0.296, 11.658]], "sites_fractional": [["Hf", 0.1012, 0.1408, 0.911], ["O", 0.7341, 0.5643, 0.6758], ["O", 0.3759, 0.1739, 0.0933], ["Hf", 0.0683, 0.2888, 0.6149], ["O", 0.4117, 0.046, 0.6078], ["O", 0.5569, 0.8605, 0.0054], ["O", 0.3491, 0.6779, 0.4202], ["O", 0.2888, 0.1526, 0.8826], ["O", 0.8336, 0.0213, 0.768], ["O", 0.7304, 0.9349, 0.5947], ["O", 0.4784, 0.2615, 0.9088], ["O", 0.3648, 0.2617, 0.6921], ["O", 0.3127, 0.8725, 0.8666], ["O", 0.1677, 0.2892, 0.4673], ["Si", 0.028, 0.4101, 0.8231], ["Hf", 0.0956, 0.1297, 0.379], ["Si", 0.3626, 0.2362, 0.9721], ["O", 0.296, 0.4662, 0.4261], ["Hf", 0.8408, 0.2556, 0.4654], ["Si", 0.7371, 0.1581, 0.0396], ["O", 0.1998, 0.9542, 0.6984], ["Hf", 0.1354, 0.3497, 0.0996], ["Hf", 0.3878, 0.8505, 0.0105], ["O", 0.7391, 0.126, 0.4081], ["O", 0.7801, 0.3278, 0.2565], ["O", 0.5538, 0.2352, 0.5573], ["O", 0.793, 0.1978, 0.6135], ["Si", 0.5077, 0.3046, 0.4539], ["O", 0.6428, 0.1933, 0.1453], ["O", 0.0902, 0.5559, 0.3694], ["O", 0.7585, 0.8125, 0.0355], ["O", 0.6583, 0.9475, 0.1972], ["Hf", 0.2876, 0.1163, 0.6996], ["Hf", 0.6621, 0.6856, 0.9793], ["O", 0.3329, 0.8986, 0.3917], ["Si", 0.6019, 0.569, 0.7251], ["O", 0.3214, 0.9623, 0.1189], ["O", 0.4466, 0.0751, 0.2703], ["O", 0.2216, 0.3517, 0.2591], ["Si", 0.2653, 0.3375, 0.3884], ["Hf", 0.8649, 0.6357, 0.7656], ["O", 0.9541, 0.2134, 0.3133], ["Hf", 0.1529, 0.6048, 0.7494], ["Hf", 0.6157, 0.0729, 0.2998], ["Si", 0.5407, 0.5434, 0.2105], ["Si", 0.8971, 0.268, 0.2011], ["O", 0.9433, 0.1612, 0.9005], ["Hf", 0.375, 0.0493, 0.4415], ["O", 0.1284, 0.7671, 0.7909], ["O", 0.9551, 0.9055, 0.6122], ["Si", 0.6471, 0.3111, 0.2258], ["Si", 0.6745, 0.9158, 0.062], ["Hf", 0.3941, 0.5689, 0.5312], ["Hf", 0.5203, 0.2796, 0.7454], ["O", 0.9569, 0.3882, 0.5158], ["O", 0.5765, 0.2654, 0.3344], ["O", 0.212, 0.0813, 0.5204], ["O", 0.5912, 0.5751, 0.337], ["O", 0.2149, 0.7322, 0.2728], ["O", 0.3787, 0.2597, 0.4184], ["O", 0.5526, 0.0236, 0.4443], ["O", 0.5738, 0.6538, 0.8324], ["O", 0.2839, 0.5911, 0.6469], ["O", 0.9963, 0.5427, 0.8443], ["O", 0.9376, 0.3283, 0.7517], ["O", 0.9982, 0.6151, 0.6391], ["O", 0.4029, 0.5382, 0.201], ["O", 0.5852, 0.414, 0.1736], ["Si", 0.1844, 0.8882, 0.8181], ["O", 0.8279, 0.793, 0.7455], ["O", 0.3039, 0.3586, 0.0104], ["O", 0.7287, 0.3849, 0.4753], ["O", 0.0826, 0.3499, 0.9303], ["O", 0.1703, 0.7934, 0.4946], ["O", 0.7869, 0.606, 0.9087], ["O", 0.9769, 0.361, 0.1547], ["O", 0.5925, 0.615, 0.1095], ["O", 0.3666, 0.697, 0.0396], ["O", 0.5471, 0.614, 0.6036], ["O", 0.6319, 0.1506, 0.7394], ["O", 0.1855, 0.5266, 0.123], ["O", 0.2388, 0.5617, 0.8835], ["O", 0.2436, 0.1117, 0.2853], ["Hf", 0.9718, 0.5489, 0.4829], ["Hf", 0.0999, 0.9351, 0.5482], ["O", 0.9908, 0.1674, 0.521], ["O", 0.1255, 0.1807, 0.7301], ["O", 0.1226, 0.4235, 0.718], ["O", 0.1147, 0.9748, 0.9019], ["Hf", 0.2337, 0.5677, 0.2879], ["O", 0.8533, 0.1679, 0.1146], ["Hf", 0.6766, 0.5377, 0.4811], ["Hf", 0.8201, 0.1846, 0.7928], ["Si", 0.3372, 0.0835, 0.1839], ["Hf", 0.3169, 0.5387, 0.0237], ["O", 0.5621, 0.4418, 0.7433], ["O", 0.5056, 0.4358, 0.4844], ["O", 0.822, 0.6013, 0.4451], ["O", 0.7312, 0.2385, 0.9354], ["Hf", 0.6605, 0.0847, 0.577], ["O", 0.0579, 0.9776, 0.3899], ["O", 0.1383, 0.1874, 0.0737], ["Si", 0.836, 0.912, 0.6811], ["Si", 0.2631, 0.7845, 0.3931], ["O", 0.7068, 0.0304, 0.0016]]}, "run_times": ["r²SCAN and HSE06 on the channel's crystal in our DFT code (8 atoms): 46 s on 16 vCPUs (Intel Xeon).", "melt, quench and vibrations of the glass with PET-MAD, 6 runs (105 atoms): 1,187 to 1,259 s each on 4 vCPUs (Intel Xeon).", "r²SCAN relaxation of the glass in our DFT code, 6 runs (105 atoms): 178 to 429 s each on 16 vCPUs (AMD EPYC, Intel Xeon).", "levels of the glass in our DFT code, once with HSE06 and twice with dielectric-dependent PBE0, 6 runs (105 atoms): 356 to 573 s each on 16 vCPUs (AMD EPYC, Intel Xeon).", "melt and quench of the insulator on the channel with PET-MAD, 10 runs (235 atoms): 519 to 1,441 s each on 16 vCPUs (AMD EPYC, Intel Xeon).", "r²SCAN relaxation of the stack in our DFT code, 10 runs (235 atoms): 245 to 468 s each on 16 vCPUs (AMD EPYC, Intel Xeon)."]}